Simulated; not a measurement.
{"formula": "La3PSe2", "space_group": "P-3m1", "property": "optical response and colour of a metal", "method": {"name": "r²SCAN+rVV10", "program": "dft", "known_error": "In our tests on 21 metals, its reflectance near 633 nm missed the measured one by 4 percentage points in the median, but by 19 to 28 in copper, TiN and AuAl₂, and in an earlier test by 38 in VN."}, "notes": ["The spectrum is that of independent particles, without local fields or spin–orbit coupling. The free electrons' damping isn't calculated, but taken as 0.1 eV. The transitions between bands are smeared by 0.1 eV, and their lifetimes, which would smooth peaks and dips, are left out.", "A reflectance is a flat surface's at normal incidence, and the colour is that of its mirror reflection in daylight. They and ε are means over polarisations. The film is free-standing and has that mean ε, and the sunlight is AM1.5G. The sphere is far smaller than the wavelength, and a value for a range is a mean over photon energy. The dip is the lowest clear local minimum from 390 to 750 nm, and its place is only rough.", "r²SCAN+rVV10 misplaces the f levels of La, so the transitions from or to them are unreliable.", "The lowest plasmon is taken as the first energy at which ε₁ rises through zero with an ε₂ under 2, or under 5 if that zero is sharp. The strongest peak of energy loss can lie far higher."], "structure": {"cell": {"a": 4.279, "c": 10.574}, "sites": [["La", "1a", 0, 0, 0], ["La", "2d", "1/3", "2/3", 0.3444], ["P", "1b", 0, 0, 0.5], ["Se", "2d", "1/3", "2/3", 0.8327]], "relaxed_in": "r²SCAN+rVV10", "starting_structure": "a calculated one from the Open Quantum Materials Database"}, "values": {"unscreened_plasma_energy_of_free_electrons_eV": 4.76, "polarisation_of_plasmon_and_onset": "none, as they are those of the mean ε", "lowest_plasmon_eV": 1.68, "interband_onset_eV": null, "width_of_clear_window_above_plasmon_eV": 0.0, "reflectance_percent": {"450 nm": 23, "550 nm": 15, "633 nm": 10, "650 nm": 10}, "permittivity_at_633_nm": {"ε1": 2.2, "ε2": 1.9}, "dip_in_reflectance": {"wavelength_nm": 640, "reflectance_percent": 10}, "interband_ε2": {"0.5 eV": 0.79, "0.75 eV": 0.42, "1 eV": 0.56, "1.25 eV": 0.59, "1.5 eV": 0.8, "2 eV": 1.6, "3 eV": 4.0, "5 eV": 6.2}, "colour_CIELAB": {"L*": 46, "a*": -7, "b*": -15, "C*": 16}, "sunlight_absorbed_by_an_opaque_piece_percent": 54, "daylight_through_a_10_nm_film_percent": 76, "width_of_hyperbolic_range_eV": 0.0, "absorption_of_a_small_sphere_in_water_um2_per_um3": {"400 to 700 nm": 12, "700 to 1350 nm": 28}, "mean_interband_ε2_from_800_to_2500_nm": 0.58}, "ground_state": {"method": "r²SCAN+rVV10", "program": "dft", "energy_above_hull_meV_per_atom": 15, "magnetic_order": "none"}, "notes_on_the_results": {"notes": ["The free electrons' plasma energy is 4.76 eV (4.7 across c and 4.8 along c). With the transitions between bands, the lowest plasmon lies at 1.68 eV, where the mean ε₁ rises through zero and ε₂, with the free electrons' part, is 1.7. By axis, the lowest plasmons are: 1.66 eV across c and 1.71 eV along c.", "Up to 8 eV, the mean ε₂ of the transitions between bands has local peaks of 4.4 at 2.8 eV, 8.3 at 4.4 eV and 8.7 at 5.6 eV. It is already over 1 at 0.3 eV, the lowest energy that is looked at, so no onset is given. But it falls under 1 higher up. Counting only energies below 5 eV, it stays there longest from 0.46 eV, and that stretch ends at 1.59 eV. It is over 1 at the plasmon, so no clear window, in which it would stay under 1, opens there.", "At 633 nm, depending on the polarisation, it reflects 11% across c and 8% along c, a contrast of 3 points.", "Between 0.5 and 5 eV, a small sphere of it in water absorbs with its most prominent peak at 1.43 eV, where its cross-section for each volume is 105 μm² per μm³ and ε is −3.7 + 1.4i for the polarisation that absorbs most. The sphere's plasmon needs ε₁ near −3.5 and a small ε₂.", "From 6.91 eV to 7.11 eV, ε₁ is negative for one polarisation and positive for another, and that is the widest of several such stretches. But to count as hyperbolic it has to be larger in size than ε₂ in both, and no such range is 0.05 eV wide. Within that stretch it comes nearest at 7.00 eV, where ε is −0.78 + 7.3i across c and 0.33 + 6.8i along c.", "The remaining notes are on the crystal's structure and ground state.", "The crystal lies 15 meV per atom above another structure of this formula, one built by analogy with a form of La₃PTe₂, in space group C2/m."]}, "run_times": {"this_property": ["r²SCAN+rVV10 single point with independent-particle optics (6 atoms, 400 k-points, 119 bands, k·p interpolation between the k-points): 86 s on 4 vCPUs (Intel Xeon)."]}}